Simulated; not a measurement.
{"formula": "CoSeS", "space_group": "P2_13", "property": "plasma frequency and Fermi velocity", "method": {"name": "r²SCAN", "program": "The DFT code and BoltzTraP2 26.3.1", "known_error": "In our tests on 28 metals, its plasma frequencies missed the measured ones by 13% in the median and were mostly too high, most of all in the magnets Fe and FeSn, at 1.7 and 2.6 times the measured."}, "notes": ["BoltzTraP2 interpolated the bands from 425 irreducible k-points. The sums over the Fermi surface are at 300 K, without spin–orbit coupling. The plasma frequency is Drude's, unscreened. All electrons are taken to have one mean free path λ, which isn't calculated. Correlations that make electrons heavier are left out.", "These are the figures of the magnetic order that is given, and can change much with that order.", "The remaining notes are on the crystal's structure and ground state.", "Without a U, r²SCAN can turn an insulating sulfide or selenide with moments into a metal, as r²SCAN did GaV₄S₈ in our tests, though most such metals had no gap in HSE06 either.", "r²SCAN can give a metal moments that are too large, or that the real one lacks, and can choose the wrong order."], "caution": "The crystal's structure or ground state is in some doubt; see the notes after the results.", "values": {"plasma_frequency_eV": 2.32, "rms_fermi_velocity_1e5_m_per_s": 3.2, "resistivity_times_mean_free_path_1e-16_ohm_m2": 33.7, "spin_polarisation_of_current_percent": 100}, "structure": {"cell": {"a": 5.709}, "sites": [["Co", "4a", 0.0092, 0.0092, 0.0092], ["Se", "4a", 0.3832, 0.3832, 0.3832], ["S", "4a", 0.613, 0.613, 0.613]], "relaxed_in": "r²SCAN", "starting_structure": "a calculated one from the Materials Project"}, "ground_state": {"method": "r²SCAN", "program": "dft", "energy_above_hull_meV_per_atom": 24, "magnetic_order": "ferromagnetic"}, "notes_on_the_results": {"notes": ["The mean plasma frequency is 2.32 eV for the majority spin and 0.00 eV for the minority spin, which add in squares. In these sums the two spins have 0.31 and 0.00 states per eV and atom. With one relaxation time, the current's spin polarisation is 100%, in favour of the majority spin.", "The remaining notes are on the crystal's structure and ground state.", "The Co ions lie on a symmetry axis and, by a rough count from the net moment, may have their d level partly filled, and no run started from a Jahn–Teller distortion that alternates from ion to ion. So r²SCAN could have missed a gap that needs such a distortion, or an order of the orbitals or charges."]}, "run_times": {"this_property": ["r²SCAN single point with band energies, 7 runs (12 atoms, 432 k-points, spin-polarised): from 10 s (bands at 35 k-points) to 3.0 min (bands at 320 k-points) on 16 vCPUs, summing to 9.2 min.", "BoltzTraP2, band interpolation and Boltzmann transport, 4 runs (12 atoms, 9 bands): from 3 s (35 irreducible k-points) to 5 s (425 irreducible k-points) on 4 vCPUs (Intel Xeon), summing to 15 s.", "Together these used 2.5 vCPU-hours."]}}